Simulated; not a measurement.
{"material": "amorphous Sn₃₇Ga₃₅In₂₈ oxide", "family": "amorphous oxide semiconductors", "design": {"base": "In", "second": "Sn", "second_percent": 37, "third": "Ga", "third_percent": 35, "fourth": null, "fourth_percent": 0}, "nominal_atomic_percent": {"Ga": 13.04, "In": 10.43, "O": 62.76, "Sn": 13.78}, "method": "One cell of this glass, which learned potentials quenched from the melt and DFT then relaxed. One cell's values scatter about the glass's. Springs kept the hot anions from pairing. So fast a quench leaves more disorder than a real glass has, and the composition may really crystallise or unmix. VASP then calculated the cells in r²SCAN+rVV10 at one k-point, without spin. A cell counts as relaxed if no force is over 0.15 eV/Å. A learned potential proposes how the ions follow a strain or a field, and directions in which it slides are pinned. That can leave one cell's modulus a fifth too high. The moduli are Voigt's averages, an upper bound. Neighbours are counted within 1.32 times the cation's usual distance to its three nearest anions, and their means are over the cations. The mean bond length averages each kind of bond's median. The formation energy is from the elements' crystals and molecules, whose runs had their own cutoff and k-meshes, with no correction. The electrons' responses are plain r²SCAN's. ε∞ is from our DFT code, by perturbation theory on a 3×3×3 mesh, with the cells as VASP had relaxed them. The ions' part of κ is VASP's, with Born charges from a finite field at one k-point. The spectrum is VASP's, of independent electrons on a 3×3×3 mesh, with the empty bands raised by HSE06's shift. Tauc's line is fitted where α is 30,000 to 200,000 per cm, and no gap is given where it ends well below the cells' lowest transitions. The index is at 633 nm, from our DFT code's ε∞, with that spectrum's dispersion.", "check_against_measurements": {"summary": "Against measurements on dense films and bulk glasses of oxides and oxynitrides, this method's mean error, and its root-mean-square error in a change, were: density 1% low and 5% (45 cases); Young's modulus 18% low and 21% (29 cases); index 1% high and 3% (34 cases); dielectric constant κ 3% low and 37% (76 cases); Tauc gap 13% low and 23% (31 cases, and 1 with no value). Over amorphous materials of all sorts, they were 1% high and 2% for 50 bond lengths, and 1% high and 13% for 53 coordination numbers. No formation energy or thermal conductivity was compared. Those cases had ε∞ from VASP's finite field at one k-point, so the index and κ with our DFT code's ε∞ haven't been compared with measurements.", "properties": {"density": {"bar": "met", "least_change_taken_as_resolved": "12%"}, "Young's modulus": {"bar": "missed, with an error in a change of 21% (23% among films), against a bar of 11% and 64% for predicting no change", "least_change_taken_as_resolved": "26%"}, "refractive index": {"bar": "missed, with an error in a change of 4.1% among films, against a bar of 3.5% and 19% for predicting no change", "least_change_taken_as_resolved": "7%"}, "dielectric constant κ": {"bar": "missed, with an error in a change of 37% (45% among films), against a bar of 15% and 90% for predicting no change", "least_change_taken_as_resolved": "57%"}, "mean bond length": {"bar": "missed, with an error in a change of 2.7% among films, against a bar of 2% and 22% for predicting no change", "least_change_taken_as_resolved": "4%"}, "mean coordination number": {"bar": "missed, with an error in a change of 13% (15% among films), against a bar of 10% and 69% for predicting no change", "least_change_taken_as_resolved": "17%"}}}, "atoms_in_the_cell": {"Ga": 13, "In": 11, "O": 64, "Sn": 14}, "density_g_per_cm3": 6.429, "youngs_modulus_gpa": 121.464, "mean_coordination": 5.526, "mean_bond_length_angstrom": 2.056, "formation_energy_ev_per_atom": -1.831, "static_dielectric_constant": 14.538, "refractive_index": 2.135, "bulk_modulus_gpa": 120.727, "shear_modulus_gpa": 45.584, "electronic_dielectric_constant": 4.297, "hse06_gap_between_levels_at_gamma_ev": 1.996, "failures": [], "structure_from_the_learned_potential": {"cubic_cell_side_angstrom": 10.802, "positions_angstrom": {"Ga": [[3.88, 7.968, 6.264], [5.014, 0.206, 9.894], [1.691, 0.609, 8.826], [9.294, 6.863, 4.622], [8.634, 10.567, 5.071], [0.046, 7.328, 9.844], [6.454, 2.145, 4.582], [1.611, 2.818, 1.56], [4.399, 3.288, 0.533], [8.888, 6.868, 7.828], [3.422, 1.346, 3.149], [4.325, 4.109, 5.372], [3.282, 5.735, 2.75]], "In": [[4.049, 0.283, 6.296], [6.418, 8.33, 4.727], [5.907, 5.948, 8.124], [7.305, 3.157, 10.605], [2.383, 9.019, 3.937], [7.73, 6.607, 10.757], [5.045, 2.676, 8.205], [9.658, 1.597, 2.232], [6.651, 9.389, 7.956], [10.389, 3.895, 9.385], [2.567, 5.369, 10.073]], "O": [[1.556, 7.761, 8.743], [9.633, 5.958, 9.334], [2.501, 4.365, 5.76], [0.947, 6.542, 0.414], [9.561, 0.402, 6.609], [9.969, 8.546, 8.601], [0.609, 9.366, 5.098], [0.603, 10.3, 10.139], [4.704, 5.082, 3.823], [7.499, 0.713, 3.947], [10.101, 0.602, 4.001], [9.578, 3.455, 7.448], [8.034, 10.746, 9.014], [5.257, 1.576, 3.122], [8.593, 5.207, 1.37], [2.54, 0.504, 4.765], [9.386, 8.108, 0.354], [2.224, 7.478, 5.747], [6.253, 9.285, 2.893], [7.705, 2.237, 6.04], [6.151, 6.913, 1.432], [3.672, 7.542, 2.961], [3.108, 1.742, 7.597], [0.838, 2.193, 8.767], [7.425, 7.582, 8.778], [10.564, 3.492, 2.762], [8.836, 8.877, 4.112], [8.985, 10.42, 1.328], [0.68, 2.561, 5.846], [3.439, 9.281, 7.486], [9.167, 2.298, 9.93], [4.045, 6.574, 9.114], [7.259, 9.688, 6.046], [9.947, 5.01, 4.945], [2.306, 2.886, 3.347], [4.961, 4.468, 7.036], [0.733, 4.004, 0.425], [3.16, 8.545, 0.469], [5.482, 1.928, 10.4], [1.473, 5.51, 3.172], [5.318, 9.124, 9.518], [3.242, 1.974, 1.215], [0.938, 9.188, 2.226], [4.855, 2.285, 5.555], [3.357, 4.851, 1.162], [10.086, 6.957, 2.931], [5.575, 7.449, 6.591], [7.054, 2.848, 8.471], [3.733, 3.68, 9.596], [4.384, 9.31, 5.016], [5.425, 0.471, 7.959], [3.068, 10.778, 9.928], [7.21, 3.857, 4.176], [7.761, 1.926, 1.534], [6.769, 5.086, 9.804], [7.452, 6.567, 4.109], [0.769, 1.168, 1.46], [5.567, 10.319, 0.768], [9.942, 7.353, 6.346], [5.975, 3.929, 1.381], [1.277, 4.87, 8.451], [7.767, 5.712, 6.862], [3.311, 10.351, 2.431], [1.192, 10.485, 7.326]], "Sn": [[6.648, 5.225, 2.741], [9.804, 8.861, 2.358], [0.799, 8.467, 6.933], [10.652, 5.374, 1.752], [0.937, 3.995, 4.415], [6.614, 0.409, 2.176], [8.582, 1.713, 7.922], [4.869, 8.541, 1.63], [1.962, 10.379, 0.921], [8.412, 4.105, 5.921], [0.597, 0.568, 5.542], [3.444, 8.45, 9.287], [1.86, 3.301, 7.406], [9.439, 9.933, 10.117]]}}, "structure_relaxed_by_dft": {"cubic_cell_side_angstrom": 10.784, "positions_angstrom": {"Ga": [[3.873, 7.937, 6.251], [5.015, 0.201, 9.866], [1.705, 0.619, 8.805], [9.277, 6.849, 4.618], [8.629, 10.556, 5.074], [0.041, 7.328, 9.843], [6.448, 2.135, 4.556], [1.611, 2.827, 1.562], [4.376, 3.27, 0.517], [8.877, 6.856, 7.823], [3.43, 1.344, 3.143], [4.321, 4.098, 5.35], [3.273, 5.718, 2.74]], "In": [[4.045, 0.273, 6.274], [6.41, 8.317, 4.713], [5.904, 5.929, 8.105], [7.293, 3.161, 10.588], [2.372, 8.997, 3.928], [7.705, 6.608, 10.74], [5.038, 2.665, 8.183], [9.638, 1.61, 2.248], [6.629, 9.362, 7.934], [10.358, 3.888, 9.367], [2.551, 5.377, 10.048]], "O": [[1.552, 7.755, 8.738], [9.605, 5.948, 9.343], [2.504, 4.381, 5.765], [0.947, 6.538, 0.433], [9.558, 0.397, 6.62], [9.945, 8.547, 8.587], [0.603, 9.35, 5.087], [0.594, 10.294, 10.133], [4.704, 5.069, 3.803], [7.525, 0.721, 3.915], [10.099, 0.621, 4.009], [9.564, 3.445, 7.429], [7.995, 10.723, 9.001], [5.268, 1.558, 3.096], [8.554, 5.209, 1.392], [2.537, 0.506, 4.741], [9.366, 8.108, 0.362], [2.207, 7.446, 5.741], [6.248, 9.273, 2.89], [7.694, 2.214, 6.023], [6.122, 6.912, 1.423], [3.662, 7.526, 2.961], [3.096, 1.719, 7.576], [0.843, 2.206, 8.769], [7.41, 7.57, 8.769], [10.549, 3.492, 2.779], [8.824, 8.861, 4.117], [8.924, 10.409, 1.34], [0.709, 2.559, 5.855], [3.447, 9.263, 7.472], [9.153, 2.265, 9.91], [4.035, 6.555, 9.073], [7.243, 9.678, 6.033], [9.936, 4.996, 4.942], [2.33, 2.907, 3.35], [4.969, 4.448, 7.015], [0.703, 3.995, 0.425], [3.142, 8.519, 0.47], [5.469, 1.937, 10.367], [1.468, 5.506, 3.178], [5.312, 9.089, 9.501], [3.227, 1.94, 1.205], [0.929, 9.184, 2.219], [4.84, 2.264, 5.533], [3.316, 4.812, 1.15], [10.072, 6.949, 2.925], [5.579, 7.428, 6.572], [7.046, 2.854, 8.453], [3.676, 3.658, 9.544], [4.373, 9.288, 5.001], [5.423, 0.471, 7.939], [3.07, 10.752, 9.914], [7.208, 3.85, 4.161], [7.757, 1.955, 1.524], [6.748, 5.077, 9.796], [7.437, 6.555, 4.097], [0.765, 1.165, 1.486], [5.576, 10.306, 0.755], [9.935, 7.33, 6.34], [5.944, 3.925, 1.376], [1.254, 4.895, 8.431], [7.757, 5.695, 6.852], [3.327, 10.307, 2.42], [1.201, 10.459, 7.313]], "Sn": [[6.652, 5.216, 2.719], [9.782, 8.852, 2.36], [0.796, 8.448, 6.922], [10.63, 5.368, 1.761], [0.946, 3.992, 4.427], [6.644, 0.402, 2.149], [8.562, 1.705, 7.907], [4.846, 8.549, 1.638], [1.963, 10.378, 0.922], [8.398, 4.09, 5.907], [0.61, 0.571, 5.542], [3.437, 8.433, 9.274], [1.883, 3.317, 7.423], [9.414, 9.936, 10.102]]}}, "run_times": ["melt and quench on the learned potential PET-MAD-S 1.6, 6 runs (102 atoms): 2,312 to 3,152 s each on 16 vCPUs (AMD EPYC, Intel Xeon).", "r²SCAN response to a field in our DFT code, 4 runs (102 atoms): 27 to 35 s each on one H100."]}